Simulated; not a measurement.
{"title": "H* + H* → H₂(g), at the two atoms of one dimer (Si–H and Ge–H) on H-covered Si₀.₇₅Ge₀.₂₅(001)-2×1, strained to the lattice of Si (−1.0%)", "sort": "recombinative desorption", "process": "epitaxy on Si₀.₇₅Ge₀.₂₅ from the vapour, or its doping, pretreatment or contamination", "equation": "H* + H* → H₂(g)", "surface": "H-covered Si₀.₇₅Ge₀.₂₅(001)-2×1, strained to the lattice of Si (−1.0%): rows of dimers, eight to a cell. Each dangling bond bears H. The site is the two atoms of one dimer (Si and Ge), which each bear H. In the equation, * marks a group on the surface.", "series": [{"series": "recombinative desorption, as the crystal changes (reaction: H* + H* → H₂(g); face: (001)-2×1; cover of the other sites: H; strain: that of growth on Si; at the two atoms of one dimer (Si–H and Ge–H))", "what_changes": "the crystal", "here": "Si₀.₇₅Ge₀.₂₅"}, {"series": "recombinative desorption, as the site's atoms change (reaction: H* + H* → H₂(g); crystal: Si₀.₇₅Ge₀.₂₅; face: (001)-2×1; cover of the other sites: H; site: the two atoms of one dimer; strain: that of growth on Si)", "what_changes": "the site's atoms", "here": "at the two atoms of one dimer (Si–H and Ge–H)"}, {"series": "recombinative desorption, as the cover of the other sites changes (reaction: H* + H* → H₂(g); crystal: Si₀.₇₅Ge₀.₂₅; face: (001)-2×1; strain: that of growth on Si; at the two atoms of one dimer (Si–H and Ge–H))", "what_changes": "the cover of the other sites", "here": "H"}, {"series": "recombinative desorption, as the reaction changes (crystal: Si₀.₇₅Ge₀.₂₅; face: (001)-2×1; cover of the other sites: H; site: the two atoms of one dimer; site's atoms: Si and Ge; strain: that of growth on Si)", "what_changes": "the reaction", "here": "H* + H* → H₂(g), at the two atoms of one dimer (Si–H and Ge–H)"}, {"series": "recombinative desorption, as the site changes (reaction: H* + H* → H₂(g); crystal: Si₀.₇₅Ge₀.₂₅; face: (001)-2×1; cover of the other sites: H; site's atoms: Si and Ge; strain: that of growth on Si)", "what_changes": "the site", "here": "at the two atoms of one dimer (Si–H and Ge–H)"}], "method": {"slab": "The slab has 7 atomic layers, and was built, before its strain, at the weighted mean of the r²SCAN+rVV10 lattice constants of Si and Ge. Its atoms are in one fixed random arrangement, apart from the site's, and other arrangements would give other values. Its lowest two layers are held, as is the underside's ending of H. The top's reconstruction and cover were chosen, and weren't tested against others. For this record DFT relaxed all but the 64 held atoms of the slab's 160 (Ge₂₈Si₈₄H₄₈), in a periodic cell of 15.37 by 15.37 Å at 90° (2.36 nm²) that is 25 Å high.", "dft": "Plane-wave PAW DFT in our DFT code, with a cutoff of 510 eV (around which the plane waves fade out), the single k-point (0.25, 0.25), Gaussian smearing of 0.02 eV and a dipole correction. Each gas is one molecule in a box, at the same cutoff. Structures were converged on r²SCAN+rVV10's own forces, to 0.03 eV/Å unless a doubt says otherwise, by our optimiser, in which a learned potential only chooses the next point. Each energy is then a single point with a search for lower electronic states, magnetic ones included. The values in HSE06-D3(BJ), rev-vdW-DF2, RPBE and ωB97M-V are such single points on r²SCAN+rVV10's structures, and not those methods' own minima or saddles. RPBE has no dispersion term, so can put a state that dispersion binds, as it does a large adsorbed molecule, far too high.", "search": "Paths were searched with the potential PET-MAD (PET-MAD-S 1.6, learned from r²SCAN without spin), with D3(BJ) added. From 3 choices of reacting atoms it relaxed 189 poses with the bonds half made, tried to climb from 3 of them to saddles, and drove the bonds from 20 other starts, and found 23 paths, repeats included. 2 of the lowest paths were then tried in DFT. The record gives one that runs downhill from the gas if there is one, and otherwise the lowest, preferring those without side reactions. Each saddle has a negative curvature in DFT, and was followed down on both sides. A lower path, or another reaction altogether, may exist.", "clusters": "A value “on a cluster” is the slab's in ωB97M-V, plus the named method's less ωB97M-V's on H14Ge2Si7, which is cut from each structure around the reacting atoms, with H on its 12 cut bonds. A gas is its own cluster. Those runs are our DFT code's, all-electron and scalar-relativistic, with the functionals in x2c-TZVPPall with added diffuse functions, and with no counterpoise correction. CCSD(T) is on restricted Hartree–Fock orbitals, with a frozen core and frozen natural orbitals, in x2c-TZVPPall, and MP2 adds the step to x2c-QZVPPall with diffuse functions, without extrapolating. Whatever the cluster leaves out, such as most of a molecule's binding by dispersion, stays the hybrid's. As a test of the cut, the change from r²SCAN+rVV10 to ωB97M-V in the barrier differs by 0.03 eV between cluster and slab, or 1% of that value.", "zero_point_terms": "They are harmonic, from the vibrations of 8 atoms at and around the reacting bonds, with all the others held. Each is for r²SCAN+rVV10's own states, and needn't suit a method whose value is between others."}, "known_errors": ["This sort of step missed our check against measurements. Against 6 measured barriers to the desorption of H₂ from Si, Ge and diamond, and of HCl and HBr from Ge, with zero-point terms added and the lowest of our mechanisms for each, r²SCAN+rVV10 was off by 0.33 eV on average (15% of their mean size), and too high in 4. On the same structures the error was 0.34 eV (15%) in HSE06-D3(BJ), 0.43 eV (19%) in rev-vdW-DF2, 0.49 eV (21%) in RPBE. Of 8 differences over 0.3 eV between those cases, r²SCAN+rVV10 had the right sign in 8, and was off by 0.63 eV (39%) on average. Most of the references rest on desorption peaks with an assumed prefactor, and are uncertain by about 15%. The largest misses, on diamond, are each for one mechanism. ", "In 94 random steps of this kind, a second search with two to four times the tries found a path more than 0.1 eV lower, or one with no barrier, in 6, where barriers averaged 1.0 eV. Six slower ones hadn't ended, and neither search can find a mechanism that wasn't among its routes.", "On our structures, mostly of non-metals, VASP's single points repeated 133 of r²SCAN+rVV10's barriers to 0.008 eV on average (1% of their mean size), and 159 reaction energies to 0.012 eV (1%). A finer k-mesh moved such values by under 0.01 eV on average (under 1%), and by 0.17 eV at most.", "Energies are electronic ones, extrapolated to no smearing, with no zero-point, thermal or entropy terms and no spin–orbit coupling. They hold for this slab and coverage, and the slab's size wasn't varied for this case."], "doubts": ["Some of these results are doubtful; see the notes after them."], "reacting_bonds": {"site_and_mechanism": "the two groups join and leave", "bonds_to_form": ["H159–H160"], "bonds_to_break": ["Si11–H159", "Ge12–H160"]}, "outcome": "One saddle was found on the path.", "values": [{"quantity": "barrier", "definition": "The energy of the saddle less that of the surface before the step. The path itself starts 0.98 eV above the latter, and no barrier between those two was calculated.", "eV": {"r²SCAN+rVV10": 2.27, "CCSD(T) on a cluster": 2.53, "HSE06-D3(BJ)": 2.27, "rev-vdW-DF2": 2.05, "RPBE": 2.07, "ωB97M-V": 2.53}, "agreement": "The slab's 4 methods with dispersion span 0.48 eV, or 21% of r²SCAN+rVV10's value.", "zero_point_term_to_add_eV": {"r²SCAN+rVV10": -0.09}}, {"quantity": "reverse barrier", "definition": "The energy of the saddle less that of the path's end.", "eV": {"r²SCAN+rVV10": 0.52, "CCSD(T) on a cluster": 0.71, "HSE06-D3(BJ)": 0.57, "rev-vdW-DF2": 0.65, "RPBE": 0.72, "ωB97M-V": 0.66}, "agreement": "The slab's 4 methods with dispersion span 0.14 eV, or 27% of r²SCAN+rVV10's value.", "zero_point_term_to_add_eV": {"r²SCAN+rVV10": 0.01}}, {"quantity": "reaction energy", "definition": "The energy of the products apart less that of the surface before the step. It's negative where the step releases energy. The surface after is the lowest of 3 relaxed forms.", "eV": {"r²SCAN+rVV10": 1.8, "CCSD(T) on a cluster": 1.88, "HSE06-D3(BJ)": 1.79, "rev-vdW-DF2": 1.46, "RPBE": 1.33, "ωB97M-V": 1.96}, "agreement": "The slab's 4 methods with dispersion agree on the sign, and span 0.50 eV, or 28% of r²SCAN+rVV10's value. RPBE, without dispersion, has the same sign as r²SCAN+rVV10.", "zero_point_term_to_add_eV": {"r²SCAN+rVV10": -0.15}}, {"quantity": "reaction energy before anything leaves", "definition": "The energy of the path's end less that of the surface before the step.", "eV": {"r²SCAN+rVV10": 1.75, "CCSD(T) on a cluster": 1.82, "HSE06-D3(BJ)": 1.7, "rev-vdW-DF2": 1.4, "RPBE": 1.35, "ωB97M-V": 1.87}, "agreement": "The slab's 4 methods with dispersion agree on the sign, and span 0.47 eV, or 27% of r²SCAN+rVV10's value. RPBE, without dispersion, has the same sign as r²SCAN+rVV10.", "zero_point_term_to_add_eV": {"r²SCAN+rVV10": -0.1}}, {"quantity": "desorption energy of what leaves", "definition": "The energy of the products apart less that of the path's end. It includes the surface's relaxation afterwards, and no barrier to it was searched for.", "eV": {"r²SCAN+rVV10": 0.05, "CCSD(T) on a cluster": 0.06, "HSE06-D3(BJ)": 0.09, "rev-vdW-DF2": 0.06, "RPBE": -0.03, "ωB97M-V": 0.09}, "agreement": "The slab's 4 methods with dispersion agree on the sign, and span 0.04 eV.", "zero_point_term_to_add_eV": {"r²SCAN+rVV10": -0.05}}], "rate_constants": {"about": "log₁₀ of rates in s⁻¹ over one saddle at one site, by harmonic transition-state theory. Each takes its method's energies, and r²SCAN+rVV10's quantum vibrations of the atoms that the zero-point terms cover, with those under 50 cm⁻¹ raised to that. The spread is that of the methods with dispersion. It isn't the whole error, since tunnelling, other paths, anharmonic motion and the other atoms' entropy are left out. None is given where a barrier is too low for the theory, or from a molecule that the method binds by under 3kT. They haven't been checked against measurements, and aren't rates of growth or etching.", "tables": [{"of": "From the surface before the step over the saddle.", "rates": [{"celsius": 400, "log10_per_second": {"r²SCAN+rVV10": -3.1, "CCSD(T) on a cluster": -5.0, "HSE06-D3(BJ)": -3.0, "rev-vdW-DF2": -1.4, "RPBE": -1.6, "ωB97M-V": -5.0}, "spread_in_decades": 3.6}, {"celsius": 600, "log10_per_second": {"r²SCAN+rVV10": 0.7, "CCSD(T) on a cluster": -0.7, "HSE06-D3(BJ)": 0.8, "rev-vdW-DF2": 2.0, "RPBE": 1.9, "ωB97M-V": -0.7}, "spread_in_decades": 2.7}, {"celsius": 800, "log10_per_second": {"r²SCAN+rVV10": 3.1, "CCSD(T) on a cluster": 1.9, "HSE06-D3(BJ)": 3.2, "rev-vdW-DF2": 4.2, "RPBE": 4.1, "ωB97M-V": 1.9}, "spread_in_decades": 2.3}, {"celsius": 1000, "log10_per_second": {"r²SCAN+rVV10": 4.8, "CCSD(T) on a cluster": 3.8, "HSE06-D3(BJ)": 4.8, "rev-vdW-DF2": 5.7, "RPBE": 5.6, "ωB97M-V": 3.8}, "spread_in_decades": 1.9}]}]}, "notes": ["HSE06-D3(BJ)'s values are less sure, since the program warned of the path's end (dispersion reference change)."], "states": {"about": "All of these are r²SCAN+rVV10's, unless a key names another method. An atom's number is its place in the cell, and a bonded neighbour is any atom within about 1.3 times the sum of the covalent radii, which at a saddle can be a mere contact. Energies count from the surface before the step, with any arriving gas far away. An imaginary wavenumber is from DFT's curvature along a direction that the optimiser's model gave, so its size is a lower limit. Stiff vibrations are the harmonic ones above 1300 cm⁻¹, of the atoms around the reacting bonds alone. Bader's charges are left out where their basins were doubtful, and on a slab with covalent bonds between like atoms, where their signs can mislead. Löwdin's are on another scale, and are too positive by the electrons that their orbitals miss, as their mean shows. A slab's gap and edges are those of the whole thin slab at its k-points, surface states and underside included, so they aren't the material's own. Those points omit Γ, so they can overstate even the slab's gap, and serve only to compare states. Where a molecule has no bound empty level, its LUMO is a state of its box. The dipole is the whole cell's, and is positive where its positive end is on top.", "in_order": [{"state": "the surface before the step", "is": "a minimum", "energy_eV": 0.0, "lengths_Å": {"H159–H160": 3.57, "Si11–H159": 1.49, "Ge12–H160": 1.54}, "stiff_vibrations_per_cm": [2066, 2162], "bonded_neighbours_Å": {"Si11": "H159 1.49, Si27 2.34, Ge23 2.38, Ge12 2.44", "Ge12": "H160 1.54, Si28 2.39, Si24 2.39, Si11 2.44", "H159": "Si11 1.49", "H160": "Ge12 1.54"}, "loewdin_charges_e": {"Si11": 0.2, "Ge12": 0.02, "H159": -0.04, "H160": -0.01, "mean of all atoms": 0.04}, "gap_eV": {"r²SCAN+rVV10": 1.97, "HSE06-D3(BJ)": 2.42}, "band_edges_from_the_vacuum_eV": {"r²SCAN+rVV10": {"highest_filled": -5.22, "lowest_empty": -3.25}, "HSE06-D3(BJ)": {"highest_filled": -5.45, "lowest_empty": -3.03}}, "dipole_e_Å": 0.23}, {"state": "the path's start", "is": "a minimum", "energy_eV": 0.98, "lengths_Å": {"H159–H160": 2.34, "Si11–H159": 1.49, "Ge12–H160": 1.84}, "other_bonds_since_the_reactants": "Si11–H160 formed, and Si11–Ge12 parted"}, {"state": "the saddle", "is": "a saddle", "energy_eV": 2.27, "lengths_Å": {"H159–H160": 1.01, "Si11–H159": 1.65, "Ge12–H160": 2.12}, "angles_deg": {"Si11–H159–H160": 74, "Ge12–H160–H159": 154}, "imaginary_wavenumber_per_cm": 919, "stiff_vibrations_per_cm": [1526, 1774], "bonded_neighbours_Å": {"Si11": "H159 1.65, H160 1.68, Si27 2.32, Ge23 2.37, Ge12 2.53", "Ge12": "Si28 2.44, Si24 2.45, Si11 2.53", "H159": "Si11 1.65", "H160": "Si11 1.68"}, "loewdin_charges_e": {"Si11": 0.26, "Ge12": -0.25, "H159": 0.05, "H160": 0.16, "mean of all atoms": 0.04}, "gap_eV": {"r²SCAN+rVV10": 1.9, "HSE06-D3(BJ)": 2.32}, "dipole_e_Å": 0.27}, {"state": "the path's end", "is": "a minimum", "energy_eV": 1.75, "lengths_Å": {"H159–H160": 0.75, "Si11–H159": 3.04, "Ge12–H160": 3.92}, "stiff_vibrations_per_cm": [4370], "bonded_neighbours_Å": {"Si11": "Si27 2.32, Ge23 2.36, Ge12 2.40", "Ge12": "Si11 2.40, Si24 2.46, Si28 2.46", "H159": "H160 0.75", "H160": "H159 0.75"}, "loewdin_charges_e": {"Si11": 0.29, "Ge12": -0.2, "H159": 0.04, "H160": 0.04, "mean of all atoms": 0.04}, "gap_eV": {"r²SCAN+rVV10": 1.32, "HSE06-D3(BJ)": 1.74}, "dipole_e_Å": 0.2}, {"state": "the surface after the step", "is": "a minimum", "bonded_neighbours_Å": {"Si11": "Si27 2.32, Ge23 2.35, Ge12 2.40", "Ge12": "Si11 2.40, Si24 2.46, Si28 2.46"}, "loewdin_charges_e": {"Si11": 0.28, "Ge12": -0.19, "mean of all atoms": 0.04}, "gap_eV": {"r²SCAN+rVV10": 1.24, "HSE06-D3(BJ)": 1.66}, "band_edges_from_the_vacuum_eV": {"r²SCAN+rVV10": {"highest_filled": -5.2, "lowest_empty": -3.96}, "HSE06-D3(BJ)": {"highest_filled": -5.4, "lowest_empty": -3.74}}, "dipole_e_Å": 0.17}, {"state": "the leaving gas", "is": "a molecule of H₂", "lengths_Å": {"H159–H160": 0.74}, "stiff_vibrations_per_cm": [4428], "bonded_neighbours_Å": {"H159": "H160 0.74", "H160": "H159 0.74"}, "loewdin_charges_e": {"H159": 0.04, "H160": 0.04, "mean of all atoms": 0.04}, "homo_lumo_gap_eV": {"r²SCAN+rVV10": 10.91, "HSE06-D3(BJ)": 11.49}}]}, "structures": {"about": "Positions in Å of the reacting groups and the atoms that hold them, with the vacuum along +z. The slab is periodic in its plane, so two bonded atoms may be printed a cell apart. The minima and saddles are r²SCAN+rVV10's.", "the path's start": "Si11 8.08 7.74 15.19; Ge12 11.42 7.70 15.54; Ge23 7.79 5.76 13.94; Si24 11.43 5.82 13.96; Si27 7.82 9.66 13.90; Si28 11.44 9.56 13.94; H159 7.39 7.77 16.51; H160 9.58 7.71 15.71", "the saddle": "Si11 8.60 7.73 14.86; Ge12 11.06 7.70 15.48; Ge23 7.80 5.71 13.93; Si24 11.40 5.81 13.97; Si27 7.84 9.69 13.89; Si28 11.42 9.57 13.94; H159 8.16 7.77 16.45; H160 9.17 7.76 16.44", "the path's end": "Si11 8.81 7.73 14.76; Ge12 11.08 7.70 15.53; Ge23 7.78 5.76 13.97; Si24 11.41 5.82 13.97; Si27 7.83 9.65 13.91; Si28 11.43 9.55 13.95; H159 7.02 7.99 17.19; H160 7.70 8.00 17.49"}, "notes_on_the_results": {"doubts": ["As relaxed, the path's start differs from the surface as it was built and described: it has gained 1 Si–H bond and has lost 1 Si–Ge bond.", "The path's start lies 0.98 eV above the surface before the step. No path up to it was converged, so a higher saddle may lie there.", "By the path's start, Si11–Ge12 parted too. The equation doesn't show that, and the energies include it."]}, "run_times": ["relaxations with the learned potential PET-MAD and D3(BJ) (160 atoms): 29 s on 8 vCPUs (Intel Xeon).", "search for the step's paths with the learned potential PET-MAD and D3(BJ) (160 atoms): 1,452 s on 16 vCPUs (AMD EPYC).", "r²SCAN+rVV10 relaxation in our DFT code, with the learned potential PET-MAD choosing the steps, 4 runs (158 to 160 atoms): 66 to 102 s each on 16 vCPUs (AMD EPYC).", "r²SCAN+rVV10 single point in our DFT code, with a search for lower electronic states, 8 runs (158 to 160 atoms): 135 to 481 s each on 16 vCPUs (AMD EPYC, Intel Xeon).", "r²SCAN+rVV10 search for saddles and their ends in our DFT code, with the learned potential PET-MAD choosing the steps (160 atoms): 2,995 s on 16 vCPUs (Intel Xeon).", "r²SCAN+rVV10 relaxation of a molecule in our DFT code, with the learned potential PET-MAD choosing the steps (2 atoms): 25 s on 8 vCPUs (Intel Xeon).", "r²SCAN+rVV10 single point of a molecule in our DFT code, with a search for lower electronic states (2 atoms): 39 s on 8 vCPUs (Intel Xeon).", "rev-vdW-DF2 single point of a molecule in our DFT code, with a search for lower electronic states (2 atoms): 22 s on 8 vCPUs (Intel Xeon).", "RPBE single point of a molecule in our DFT code, with a search for lower electronic states (2 atoms): 10 s on 8 vCPUs (Intel Xeon).", "HSE06-D3(BJ) single point of a molecule in our DFT code, with a search for lower electronic states (2 atoms): 23 s on 8 vCPUs (Intel Xeon).", "ωB97M-V single point of a molecule in our DFT code, with a search for lower electronic states (2 atoms): 59 s on 8 vCPUs (Intel Xeon).", "rev-vdW-DF2 single point in our DFT code, with a search for lower electronic states (160 atoms): 125 s on 16 vCPUs (AMD EPYC).", "RPBE single point in our DFT code, with a search for lower electronic states (160 atoms): 67 s on 16 vCPUs (AMD EPYC).", "HSE06-D3(BJ) single point in our DFT code, with a search for lower electronic states (160 atoms): 27 s on one H200.", "ωB97M-V single point in our DFT code, with a search for lower electronic states (160 atoms): 79 s on one H200.", "rev-vdW-DF2 single points on 3 structures in our DFT code, with a search for lower electronic states (160 atoms): 285 s on 16 vCPUs (AMD EPYC).", "RPBE single points on 3 structures in our DFT code, with a search for lower electronic states (160 atoms): 620 s on 16 vCPUs (Intel Xeon).", "HSE06-D3(BJ) single points on 3 structures in our DFT code, with a search for lower electronic states (160 atoms): 7,429 s on 16 vCPUs (Intel Xeon).", "a run of our DFT code that needed more memory (158 atoms): 1,311 s on 16 vCPUs (AMD EPYC).", "ωB97M-V single points on 3 structures in our DFT code, with a search for lower electronic states (160 atoms): 4,565 s on 32 vCPUs (AMD EPYC).", "r²SCAN+rVV10 force constants by finite differences in our DFT code, 4 runs (158 to 160 atoms): 561 to 1,032 s each on 16 vCPUs (AMD EPYC, Intel Xeon).", "r²SCAN+rVV10 force constants by finite differences in our DFT code (2 atoms): 43 s on 8 vCPUs (Intel Xeon).", "single points of a molecule or a capped cluster in HSE06-D3(BJ), ωB97M-V, r²SCAN+rVV10, in a triple-zeta basis, in our DFT code, 5 runs (2 to 23 atoms): 2 to 74 s each on 8 vCPUs (AMD EPYC, Intel Xeon).", "CCSD(T) of a molecule or a capped cluster in a triple-zeta basis, with MP2 in a quadruple-zeta one, in our DFT code, 4 runs (21 to 23 atoms): 105 to 211 s each on 32 vCPUs (AMD EPYC, Intel Xeon).", "CCSD(T) of a molecule or a capped cluster in a triple-zeta basis, with MP2 in a quadruple-zeta one, in our DFT code (2 atoms): 3 s on 8 vCPUs (AMD EPYC)."]}